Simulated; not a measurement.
{"formula": "MnRhP2", "space_group": "Pmc2_1", "property": "magnetic moments under pressure", "method": {"name": "r²SCAN, from cells of slightly less and more volume with the shape and atoms relaxed, at 0 K", "program": "dft", "known_error": "In our tests of r²SCAN on three strongly magnetic metals, the net moment's fall with pressure was within 12% of the measured one in two of them, but three times too small in YFe₂, and in 29 crystals whose d ln m/d ln V was 1 or more, another meta-GGA found no magnetic order in half, and typically differed by a factor of two in the rest."}, "notes": ["The remaining notes are on the crystal's structure and ground state.", "r²SCAN can give a metal moments that are too large, or that the real one lacks, and can choose the wrong order."], "values": {"log_moment_slope_with_log_volume": 2.79, "hydrostatic_bulk_modulus_GPa": 112}, "structure": {"cell": {"a": 3.372, "b": 5.919, "c": 5.367}, "sites": [["Mn", "2a", 0, 0.0405, 0], ["Rh", "2b", 0.5, 0.4409, 0.0017], ["P", "2a", 0, 0.3235, 0.3095], ["P", "2b", 0.5, 0.1646, 0.6992]], "relaxed_in": "r²SCAN", "starting_structure": "a guess, made by putting other elements into another crystal's structure, and relaxing or resizing it with learned potentials"}, "ground_state": {"method": "r²SCAN", "program": "dft", "energy_above_hull_meV_per_atom": 72, "magnetic_order": "antiferromagnetic"}, "notes_on_the_results": {"notes": ["With 2% less and more volume (steps of 0.02 in ln V), and the shape and atoms relaxed, in the same magnetic order, the pressure changes by +2.24 and −2.23 GPa, which is a bulk modulus of 112 GPa. Each 1% of volume changes a by 0.38%, b by 0.28% and c by 0.34%.", "The integral of the spin density's size, which is 0.77 μB per atom, changes by −6.21% when squeezed and by +4.97% when stretched, so d ln m/d ln V is 2.79."]}, "run_times": {"this_property": ["r²SCAN relaxation in a fixed cell, 6 runs (16 atoms, 420 k-points, spin-polarised): from 22 s (2 steps) to 56 s (4 steps) on 16 vCPUs (AMD EPYC), summing to 4.1 min."]}}